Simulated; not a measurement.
{"formula": "Sr2CaLaO4", "space_group": "P2/m", "property": "optical response and colour of a metal", "method": {"name": "r²SCAN", "program": "dft", "known_error": "In our tests on 21 metals, its reflectance near 633 nm missed the measured one by 4 percentage points in the median, but by 19 to 28 in copper, TiN and AuAl₂, and in an earlier test by 38 in VN."}, "notes": ["The spectrum is that of independent particles, without local fields or spin–orbit coupling. The free electrons' damping isn't calculated, but taken as 0.1 eV. The transitions between bands are smeared by 0.1 eV, and their lifetimes, which would smooth peaks and dips, are left out.", "A reflectance is a flat surface's at normal incidence, and the colour is that of its mirror reflection in daylight. They and ε are means over polarisations. The film is free-standing and has that mean ε, and the sunlight is AM1.5G. The sphere is far smaller than the wavelength, and a value for a range is a mean over photon energy. The dip is the lowest clear local minimum from 390 to 750 nm, and its place is only rough.", "r²SCAN misplaces the f levels of La, so the transitions from or to them are unreliable.", "The lowest plasmon is taken as the first energy at which ε₁ rises through zero with an ε₂ under 2, or under 5 if that zero is sharp. The strongest peak of energy loss can lie far higher."], "structure": {"cell": {"a": 6.203, "b": 3.579, "c": 6.218, "beta": 109.13}, "sites": [["Sr", "1a", 0, 0, 0], ["Sr", "1e", 0.5, 0.5, 0], ["Ca", "1f", 0, 0.5, 0.5], ["La", "1g", 0.5, 0, 0.5], ["O", "2m", 0.242, 0, 0.7337], ["O", "2n", 0.2464, 0.5, 0.2606]], "relaxed_in": "r²SCAN", "starting_structure": "a calculated one from the Alexandria database"}, "values": {"unscreened_plasma_energy_of_free_electrons_eV": 3.73, "least_unscreened_plasma_energy_over_polarisations_eV": 3.49, "polarisation_of_plasmon_and_onset": "none, as they are those of the mean ε", "lowest_plasmon_eV": 1.93, "interband_onset_eV": 0.68, "width_of_clear_window_above_plasmon_eV": 3.08, "reflectance_percent": {"450 nm": 4, "550 nm": 2, "633 nm": 14, "650 nm": 24}, "permittivity_at_633_nm": {"ε1": 0.14, "ε2": 0.52}, "dip_in_reflectance": {"wavelength_nm": 560, "reflectance_percent": 2}, "interband_ε2": {"0.5 eV": 0.12, "0.75 eV": 1.7, "1 eV": 0.67, "1.25 eV": 0.41, "1.5 eV": 0.57, "2 eV": 0.32, "3 eV": 0.42, "5 eV": 0.98}, "colour_CIELAB": {"L*": 22, "a*": 28, "b*": -2, "C*": 28}, "sunlight_absorbed_by_an_opaque_piece_percent": 55, "daylight_through_a_10_nm_film_percent": 94, "width_of_hyperbolic_range_eV": 0.0, "absorption_of_a_small_sphere_in_water_um2_per_um3": {"400 to 700 nm": 7.1, "700 to 1350 nm": 44}, "mean_interband_ε2_from_800_to_2500_nm": 0.73}, "ground_state": {"method": "r²SCAN", "program": "dft", "energy_above_hull_meV_per_atom": 85, "magnetic_order": "none"}, "notes_on_the_results": {"notes": ["The free electrons' plasma energy is 3.73 eV (3.9 along b, 3.8 at 42° from c and 3.5 at 23° from a). With the transitions between bands, the lowest plasmon lies at 1.93 eV, where the mean ε₁ rises through zero and ε₂, with the free electrons' part, is 0.54.", "Up to 8 eV, the mean ε₂ of the transitions between bands has local peaks of 1.9 at 0.8 eV, 0.60 at 1.6 eV, 0.72 at 2.6 eV and 3.8 at 7.2 eV. It first reaches 1 at 0.68 eV. It stays under 1 from the plasmon up to 5.01 eV, which is a clear window of 3.08 eV.", "At 633 nm, by axis, ε is 0.00 + 0.56i at 42° from c, 0.11 + 0.50i along b and 0.31 + 0.49i at 23° from a. Depending on the polarisation, the reflectance runs from 9 to 19%, a contrast of 10 points.", "Between 0.5 and 5 eV, a small sphere of it in water absorbs with its most prominent peak at 1.39 eV, where its cross-section for each volume is 136 μm² per μm³ and ε is −3.7 + 0.82i for the polarisation that absorbs most. The sphere's plasmon needs ε₁ near −3.5 and a small ε₂.", "From 1.89 eV to 1.95 eV, ε₁ is negative for one polarisation and positive for another. But to count as hyperbolic it has to be larger in size than ε₂ in both, and no such range is 0.05 eV wide. Within that stretch it comes nearest at 1.92 eV, where ε is −0.17 + 0.59i at 41° from c and 0.14 + 0.54i at 22° from a."]}, "run_times": {"this_property": ["r²SCAN single point with independent-particle optics (8 atoms, 432 k-points, 101 bands, k·p interpolation between the k-points): 3.0 min on 4 vCPUs (Intel Xeon)."]}}